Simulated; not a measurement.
{"formula": "Ba3TmRu2O9", "space_group": "P6_3/mmc", "property": "electronic permittivity and Born charges", "method": {"name": "HSE06 perturbation theory, with the ions held, on the structure from r²SCAN, in its magnetic order", "program": "our DFT code", "known_error": "In our tests of HSE06 on 15 magnetic insulators, beside four in which it gave no value or didn't finish, the electronic permittivity was typically 6% from the measured one, and no crystal's mean error was much over 10%, except in two compounds of Eu, whose values were 20 and 51% too high, but no tested crystal had 4f in the core or had a moment on a 4d or 5d metal."}, "notes": ["The indices and the reflectance, at normal incidence, hold well below the gap and above the vibrations, and the polarisability is by Clausius and Mossotti's relation. A single permittivity is a mean over directions, and the single index and the reflectance follow from the mean electronic permittivity. The principal indices are listed lowest first, and the birefringence is their spread.", "Tensors have x along a and y in the plane of a and b, and a Born tensor is that of the atom at its site's listed position, with a row for each direction of the field. An element's sites are numbered in the structure's order.", "The structure's stability wasn't tested in HSE06.", "The remaining notes are on the crystal's structure and ground state.", "Tm is calculated as trivalent, with its 4f electrons held in the core, so their moment and levels are left out. Its PAW file is pslibrary's, regenerated with an added f projector that was set by agreement with VASP.", "Tm's empty 4f level may really lie below the conduction band, and narrow the gap.", "r²SCAN can choose the wrong magnetic order, or give one to a crystal that really has none."], "caution": "Some of these results are doubtful; see the notes after them.", "values": {"electronic_permittivity": 5.64, "refractive_index": 2.37, "principal_refractive_indices": [2.184, 2.184, 2.716], "birefringence": 0.532, "reflectance_below_the_gap": 0.166, "electronic_polarisability_Å3_per_formula_unit": 31.2, "electronic_permittivity_tensor": [[4.77, 0, 0], [0, 4.77, 0], [0, 0, 7.38]], "born_charges_e": [{"site": "Ba1", "mean": 2.4, "tensor": [[3.02, 0, 0], [0, 3.02, 0], [0, 0, 1.17]]}, {"site": "Ba2", "mean": 3.02, "tensor": [[2.88, 0, 0], [0, 2.88, 0], [0, 0, 3.3]]}, {"site": "Tm", "mean": 6.23, "tensor": [[5.39, 0, 0], [0, 5.39, 0], [0, 0, 7.91]]}, {"site": "Ru", "mean": 4.42, "tensor": [[4.21, 0, 0], [0, 4.21, 0], [0, 0, 4.86]]}, {"site": "O1", "mean": -1.85, "tensor": [[-1.56, 0, 0], [0, -2.73, 0], [0, 0, -1.26]]}, {"site": "O2", "mean": -3.0, "tensor": [[-1.74, 0, 0], [0, -3.65, -1.43], [0, -2.62, -3.6]]}]}, "structure": {"cell": {"a": 5.886, "c": 14.348}, "sites": [["Ba", "2b", 0, 0, 0.25], ["Ba", "4f", "1/3", "2/3", 0.096], ["Tm", "2a", 0, 0, 0], ["Ru", "4f", "1/3", "2/3", 0.6609], ["O", "6h", 0.5111, 0.0222, 0.25], ["O", "12k", 0.1746, 0.3492, 0.5872]], "relaxed_in": "r²SCAN", "starting_structure": "a measured one from the Crystallography Open Database"}, "ground_state": {"method": "r²SCAN", "program": "our DFT code", "energy_above_hull_meV_per_atom": 0, "magnetic_order_without_4f_moments": "antiferromagnetic"}, "notes_on_the_results": {"notes": ["Where the gap without exact exchange is narrow or closed, as it is here, HSE06's electronic permittivity can be far off.", "The remaining notes are on the crystal's structure and ground state.", "Without a U, the gap in r²SCAN of a compound with moments on an open d shell can be several times too narrow.", "The ground state leaves out spin–orbit coupling, which is strong on Ru, and can change or remove the moments, and with them the order and any gap."]}, "run_times": {"this_property": ["Our DFT code, HSE06 single point (30 atoms, 32 k-points, spin-polarised): 8.5 min on 16 vCPUs (Intel Xeon).", "Our DFT code, HSE06 DFPT permittivity and Born charges with their ground state (30 atoms, 32 k-points, spin-polarised): 42 min on 32 vCPUs (Intel Xeon).", "Together these used 25 vCPU-hours."]}}